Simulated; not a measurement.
{"formula": "HgGeS", "space_group": "P3m1", "property": "Bader charges", "method": {"name": "r²SCAN+rVV10, with Bader's analysis of the density", "program": "our DFT code", "known_error": "In our tests on over 100 crystals, our DFT code's and VASP's mean charges of an element differed by 0.01 e in the median, and by about 0.3 e at most, in perchlorates, where our DFT code's match a calculation with all the electrons."}, "notes": ["A Bader charge is not an oxidation state: in a salt it's usually smaller, and in an alloy it also counts how the atoms share the space.", "Our own script averages the atoms' charges, and gives any maximum of the density on a bond between two like atoms of a non-metal or metalloid to those atoms.", "The values leave out spin–orbit coupling.", "The remaining notes are on the crystal's structure and ground state.", "Without spin–orbit coupling, a narrow gap in r²SCAN+rVV10 of a compound of Sb, Te, Hg or Tl can be too wide as well as too narrow."], "values": {"mean_charges_e": {"Hg": 0.01, "Ge": 0.78, "S": -0.79}, "mean_basin_volumes_Å3": {"Hg": 31.4, "Ge": 19.1, "S": 24.5}}, "structure": {"cell": {"a": 3.438, "c": 7.331}, "sites": [["Hg", "1a", 0, 0, 0], ["Ge", "1b", "1/3", "2/3", 0.3986], ["S", "1c", "2/3", "1/3", 0.5833]], "relaxed_in": "r²SCAN+rVV10", "starting_structure": "a calculated one from the Alexandria database"}, "ground_state": {"method": "r²SCAN+rVV10", "program": "our DFT code", "energy_above_hull_meV_per_atom": 83, "magnetic_order": "none"}, "run_times": {"this_property": ["Our DFT code, r²SCAN+rVV10 single point with Bader charges (3 atoms, 605 k-points): 8 s on 4 vCPUs (AMD EPYC)."]}}